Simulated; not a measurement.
{"formula": "ZnMn11O16", "space_group": "C222", "property": "effective masses", "method": {"name": "r²SCAN+U without spin–orbit coupling or phonons, as the bare bands' conductivity masses, averaged over each edge's carriers at 300 K", "program": "The DFT code and BoltzTraP2 26.3.1"}, "notes": ["A carrier's mass is the harmonic mean over directions.", "The distance to the next band is the least at one k-point, among the states within 0.1 eV of the edge.", "The masses are averaged over magnetic domains.", "A density-of-states mass is that of one band with both spins which would hold as many carriers.", "The moments are held in their order, which a real crystal may have lost at 300 K. Another order, even of nearly the same energy, can halve or double a heavy mass.", "The calculated cell is nearly 2 copies of a smaller one. That folds the bands, so the next band can be the same one, brought from another wavevector.", "These masses can depend strongly on the U, and with the same U two codes differed by a quarter in one of our tests. Real carriers in such a crystal may hop as small polarons, which are left out.", "The remaining notes are on the crystal's structure and ground state.", "In our tests on oxides, the gap in r²SCAN with a U missed measured ones by 0.5 eV on average, and was about as often too wide as too narrow.", "r²SCAN+U can choose the wrong magnetic order, or give one to a crystal that really has none."], "caution": "Some of these results are doubtful; see the notes after them.", "values": {"electron_mass_mₑ": 1.4, "electron_masses_by_direction_mₑ": {"along c": 0.9, "along a": 1.1, "along b": 5.4}, "electron_density_of_states_mass_mₑ": 2.4, "effective_density_of_conduction_states_at_300_K_per_cm3": 9.2e+19, "distance_to_the_next_conduction_band_of_its_spin_eV": 0.05, "distance_to_the_conduction_bottom_of_the_other_spin_eV": 0.0, "hole_mass_mₑ": 3.5, "hole_masses_by_direction_mₑ": {"along b": 1.7, "along c": 5.0, "along a": 16}, "hole_density_of_states_mass_mₑ": 5.0, "effective_density_of_valence_states_at_300_K_per_cm3": 2.8e+20, "distance_to_the_next_valence_band_of_its_spin_eV": 0.01, "distance_to_the_valence_top_of_the_other_spin_eV": 0.08}, "structure": {"cell": {"a": 8.116, "b": 9.427, "c": 8.193}, "sites": [["Zn", "2a", 0, 0, 0], ["Mn", "2c", 0.5, 0, 0.5], ["Mn", "4k", 0.25, 0.25, 0.7502], ["Mn", "8l", 0.1239, 0.1241, 0.3731], ["Mn", "8l", 0.1264, 0.3757, 0.1234], ["O", "8l", 0.1107, 0.3832, 0.8884], ["O", "8l", 0.1123, 0.117, 0.6097], ["O", "8l", 0.1355, 0.1291, 0.1356], ["O", "8l", 0.1393, 0.3669, 0.359]], "relaxed_in": "r²SCAN+U (U = 1.7 eV on Mn)", "starting_structure": "a calculated one from the Materials Project"}, "ground_state": {"method": "r²SCAN+U", "program": "dft", "energy_above_hull_meV_per_atom": 0, "magnetic_order": "ferrimagnetic", "kind_of_order_is_decided_in_this_method": false}, "notes_on_the_results": {"notes": ["The gap of these bands, 1.40 eV, is well under HSE06's, 2.74, but HSE06 can overstate the gaps of such compounds, so either may be the nearer.", "The remaining notes are on the crystal's structure and ground state.", "The magnetic order is undecided, since the lowest states are too close to rank with confidence.", "The gap depends on the order: in r²SCAN+U and on the same k-points, another state, with opposed spins and no net moment, has a gap that is 0.22 eV wider.", "In its magnetic order, a distortion shifts atoms by up to 0.02 Å, which is averaged out in the structure that is given."], "on_the_method": {"known_error": "We have no test on magnets or on bands as narrow as its holes', whose masses depend strongly on the functional and the U, and whose real carriers often hop as small polarons."}}, "run_times": {"this_property": ["r²SCAN+U single point with band energies, 7 runs (28 atoms, 128 k-points, spin-polarised): from 52 s (bands at 2 k-points) to 4.2 min (bands at 320 k-points) on 16 vCPUs (AMD EPYC), summing to 17 min.", "BoltzTraP2, band interpolation and Boltzmann transport (28 atoms, 12 bands, 619 irreducible k-points): 31 s on 4 vCPUs (Intel Xeon).", "Together these used 4.6 vCPU-hours."]}}